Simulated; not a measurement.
{"material": "amorphous SiO₂/largely crystalline HfO₂ with an oxide layer of 50% Mg and 50% Sc, at 10.9×10¹⁴ cations/cm²", "family": "thinner and thicker dipole layers between amorphous silica and largely crystalline hafnia", "design": {"dopant": "Sc", "codopant": "Mg", "share": 50, "cations": 12}, "added_cations_1e14_per_cm2": {"Mg": 5.44, "Sc": 5.44}, "method": "Learned potentials made this structure. NEP89 quenched the two films, and PET-MAD relaxed them, and then, with every mass set to 25 u, melted the middle of the stack at 5000 K, held it at 3200 K for 4.5 ps, cooled it to 1400 K in 9 ps and then to 100 K, and relaxed it. r²SCAN at 500 eV (PAW, Γ point, dipole correction) then relaxed it for up to 12 steps, towards 0.12 eV/Å. Atoms tagged 0 stayed where the potentials put them, and those tagged 2 moved as one body. The undoped stacks' and crystalline oxides' values were calculated beforehand in the DFT code, with the same PAW files. A threshold shift is the vacuum step of a blank, which is the same stack with a layer of HfO₂, less this stack's. The blank's layer has as many cations as this one. What HSE06 adds to the blank is taken from a blank with eight. No cell was tested for whether bonds still join the silica to the hafnia.", "check_against_measurements": "At this dose the method failed its check. With La, Al and Y, mean shifts from the blank were 0.37 V off, where predicting no shift gives 0.29, though the three came out in the measured order. From the stack with no layer, which wasn't the check's zero, they were 0.20 V off. The measured values were interpolated or scaled from other doses, and the other elements and quantities are unchecked at this one. Measured with Mg alone, in other stacks: −0.2 V (Ritzenthaler et al., ICICDT 2015) and −0.5 V (Sato et al., VLSI Symposium 2008), both at unknown doses. Measured with Sc alone, in other stacks: −0.05 V for a whole film of its oxide, with fixed charge taken out (Adachi et al., ECS Transactions 11(4), 157, 2007).", "limits": "There is no silicon channel, gate metal or fixed charge, and the layer was put at the interface by hand. The potentials have no explicit long-range electrostatics. PET-MAD's energies favour large dipoles more than r²SCAN's do, so it probably exaggerates differences between layers. The slab's free faces can set its gap. The melt's height is fixed by an assumed volume for each oxide, which the added thickness mostly repeats.", "note": "This is one small glass. Its step scatters from glass to glass by 0.6 to 1.2 V, depending on the layer, so only the mean of many is a prediction. A state's shares are as the DFT code divides it among the atoms, and another division would give other shares.", "zero_of_the_shifts": "The blank only adds HfO₂ to HfO₂, which should shift nothing, yet its vacuum step lies 0.41 ± 0.05 V from that of the stack with no layer, for an unknown cause. So the zero of these shifts is unsure by about that much, and those from the blank were mostly more negative than the measured ones.", "threshold_shift_of_all_cells_V": {"mean": -0.558, "standard_error": 0.078, "cells": 127, "mean_from_the_stack_with_no_layer": -0.146}, "r2SCAN": {"vacuum_step_hafnia_less_silica_eV": -2.475, "slab_gap_eV": 3.604, "highest_filled_state_shares": {"Si": 0.04, "O": 0.94, "Hf": 0.0, "Sc": 0.0, "Mg": 0.01}, "lowest_empty_state_shares": {"Si": 0.0, "O": 0.39, "Hf": 0.61, "Sc": 0.0, "Mg": 0.0}, "threshold_shift_V": 0.713, "largest_force_left_eV_per_angstrom": 0.08, "dopants": {"Mg": {"effective_coordination_number": 4.26, "oxygen_bond_angstrom": 2.033, "share_of_its_oxygens_on_Si": 0.17, "share_of_its_oxygens_on_Hf": 0.78}, "Sc": {"effective_coordination_number": 4.67, "oxygen_bond_angstrom": 2.065, "share_of_its_oxygens_on_Si": 0.38, "share_of_its_oxygens_on_Hf": 0.57}}, "Si_O_Si_bridges": 43, "oxygens_on_one_Si": 10, "O_O_bonds": 0}, "structure_from_the_learned_potentials": {"cell_angstrom": [10.5, 10.5, 29.0], "elements": "Si O O Si O O O O O O O O O O Si O O O O Si O Si O Si O O O Si O O Si O Si Si O O O O O Si O O Si Si Si Si Si O O O O O O Si Si O O O Si Si Si Si O O O O O O Si Si O O O O Hf O O Hf Hf O O Hf O O O O O Hf Hf O O Hf Hf O O Hf O O O O O Hf O O O Hf Hf Hf O O Hf O O O Hf O O O O O O O O Hf O Hf Hf Hf Hf O O O O O O O O Hf Hf Hf Hf O O O O Sc Sc Sc O O Mg Mg O O Mg O Sc O Sc O O O Mg O O Sc O O O Mg Mg", "tags": "100111110011010010000000101011011001100100010100000110010011110011111001221221222221111112221121211121212221121212221122112211212111221212221111111111111111111111111111111", "positions_angstrom": [[5.752, 5.913, 9.716], [6.033, 1.217, 6.166], [3.886, 8.082, 8.482], [3.99, 5.156, 12.265], [1.748, 0.536, 14.701], [0.637, 6.471, 11.753], [9.898, 8.361, 10.422], [6.994, 5.025, 10.287], [4.447, 2.524, 7.893], [1.002, 2.716, 5.129], [3.71, 3.624, 11.761], [7.207, 3.552, 12.383], [8.086, 0.843, 7.852], [1.721, 7.756, 9.706], [3.244, 1.565, 8.422], [6.092, 9.52, 7.698], [2.845, 5.953, 13.055], [9.304, 9.105, 7.901], [6.905, 5.936, 5.895], [1.547, 9.244, 5.733], [5.449, 5.414, 8.145], [9.769, 4.477, 8.362], [0.288, 3.91, 7.262], [2.596, 6.413, 5.856], [7.868, 1.746, 10.58], [10.462, 9.365, 5.454], [9.874, 0.482, 9.59], [6.982, 0.121, 6.868], [5.082, 4.851, 13.467], [4.558, 5.819, 10.856], [2.14, 1.703, 5.744], [9.248, 4.711, 11.6], [6.478, 8.814, 10.694], [4.805, 9.402, 8.669], [7.857, 9.764, 5.8], [9.111, 3.106, 8.902], [8.922, 10.157, 14.295], [8.753, 5.523, 7.672], [1.642, 5.239, 5.258], [2.435, 2.764, 11.294], [5.622, 3.816, 5.993], [9.032, 7.354, 5.837], [8.516, 5.862, 6.108], [8.714, 1.575, 9.2], [4.952, 2.414, 6.342], [2.562, 1.763, 14.089], [9.152, 8.893, 6.266], [4.192, 6.049, 5.836], [2.104, 0.169, 5.192], [2.278, 7.878, 5.151], [9.487, 4.816, 5.247], [2.711, 2.038, 9.88], [1.368, 9.021, 12.08], [5.515, 5.344, 6.509], [2.284, 7.912, 8.233], [5.183, 9.668, 10.208], [2.138, 6.531, 7.411], [2.01, 1.713, 7.38], [9.248, 9.464, 9.466], [0.847, 7.986, 11.038], [0.197, 5.062, 11.047], [7.676, 5.018, 11.766], [3.814, 0.082, 8.26], [1.738, 9.137, 7.336], [0.097, 5.292, 9.466], [1.989, 3.19, 14.673], [6.315, 7.429, 9.827], [2.205, 1.687, 12.475], [7.998, 2.077, 12.157], [0.465, 4.179, 5.672], [3.65, 2.209, 5.394], [7.751, 9.551, 10.039], [7.331, 10.016, 23.804], [2.083, 3.005, 23.822], [7.653, 8.323, 19.799], [2.084, 10.009, 23.81], [4.527, 6.502, 23.871], [2.214, 8.403, 19.701], [5.956, 3.005, 22.33], [9.771, 3.009, 23.868], [7.331, 3.012, 23.798], [0.711, 10.01, 22.338], [9.772, 6.512, 23.862], [1.346, 4.368, 17.953], [4.948, 6.602, 16.219], [8.685, 10.027, 19.672], [3.998, 5.075, 18.825], [5.058, 3.284, 18.59], [7.898, 4.951, 19.717], [2.083, 6.512, 23.82], [4.527, 3.0, 23.866], [0.713, 3.011, 22.347], [2.3, 4.518, 19.759], [1.369, 6.384, 19.919], [10.096, 4.76, 22.052], [4.826, 1.05, 16.275], [2.12, 8.257, 21.858], [3.429, 2.74, 19.685], [6.19, 10.012, 20.227], [4.102, 2.939, 16.816], [7.368, 8.259, 21.853], [0.392, 6.329, 17.811], [10.094, 8.261, 22.046], [3.33, 10.141, 19.482], [2.122, 4.762, 21.865], [8.626, 8.26, 23.435], [3.375, 1.252, 23.443], [7.398, 1.209, 19.669], [4.199, 9.754, 16.636], [7.369, 4.767, 21.849], [2.117, 1.174, 19.77], [4.526, 10.002, 23.868], [8.914, 6.736, 19.574], [9.772, 10.01, 23.861], [8.622, 1.26, 23.432], [7.366, 1.26, 21.846], [0.92, 9.969, 20.261], [6.321, 6.487, 20.192], [10.095, 1.263, 22.048], [4.84, 1.253, 22.047], [0.912, 8.288, 18.171], [6.542, 4.751, 18.192], [4.845, 4.756, 22.055], [3.375, 8.252, 23.444], [6.199, 2.946, 20.226], [5.386, 6.536, 18.17], [8.623, 4.76, 23.435], [9.1, 8.405, 15.482], [5.957, 10.006, 22.336], [0.896, 3.027, 20.198], [1.17, 3.802, 11.336], [9.33, 4.73, 18.039], [2.119, 1.265, 21.858], [4.843, 8.254, 22.053], [8.468, 1.582, 17.958], [7.333, 6.511, 23.814], [7.063, 4.423, 15.14], [0.714, 6.51, 22.343], [5.962, 6.506, 22.341], [3.378, 4.753, 23.448], [10.045, 2.843, 18.377], [6.48, 8.252, 18.191], [7.204, 8.095, 14.907], [3.758, 7.75, 18.544], [6.648, 0.988, 15.499], [5.964, 3.058, 13.947], [8.66, 1.016, 15.994], [8.893, 4.701, 15.9], [6.814, 1.289, 12.961], [9.404, 6.684, 16.522], [2.567, 4.236, 16.279], [3.356, 7.865, 16.516], [6.507, 8.828, 12.279], [9.285, 9.79, 16.844], [10.275, 10.005, 18.501], [1.868, 6.332, 16.244], [6.989, 9.916, 13.803], [7.336, 6.17, 12.79], [6.275, 6.237, 14.503], [8.728, 3.051, 19.93], [0.826, 1.228, 18.253], [9.694, 2.8, 16.048], [5.001, 9.644, 18.595], [10.24, 5.008, 14.447], [4.21, 1.734, 14.373], [1.142, 6.371, 14.084], [9.393, 2.103, 12.917], [0.303, 8.123, 14.488], [5.704, 1.272, 18.199], [0.637, 9.893, 13.596], [0.059, 3.091, 14.12]]}, "structure_after_r2SCAN": {"cell_angstrom": [10.5, 10.5, 29.0], "elements": "Si O O Si O O O O O O O O O O Si O O O O Si O Si O Si O O O Si O O Si O Si Si O O O O O Si O O Si Si Si Si Si O O O O O O Si Si O O O Si Si Si Si O O O O O O Si Si O O O O Hf O O Hf Hf O O Hf O O O O O Hf Hf O O Hf Hf O O Hf O O O O O Hf O O O Hf Hf Hf O O Hf O O O Hf O O O O O O O O Hf O Hf Hf Hf Hf O O O O O O O O Hf Hf Hf Hf O O O O Sc Sc Sc O O Mg Mg O O Mg O Sc O Sc O O O Mg O O Sc O O O Mg Mg", "tags": "100111110011010010000000101011011001100100010100000110010011110011111001221221222221111112221121211121212221121212221122112211212111221212221111111111111111111111111111111", "positions_angstrom": [[5.804, 5.835, 9.696], [6.033, 1.217, 6.166], [3.886, 8.082, 8.482], [4.077, 4.998, 12.196], [1.804, 0.304, 14.633], [0.654, 6.368, 11.75], [9.936, 8.34, 10.446], [7.019, 4.913, 10.276], [4.447, 2.524, 7.893], [1.002, 2.716, 5.129], [3.814, 3.458, 11.711], [7.283, 3.344, 12.331], [8.086, 0.843, 7.852], [1.724, 7.688, 9.695], [3.244, 1.565, 8.422], [6.092, 9.52, 7.698], [2.927, 5.748, 13.008], [9.304, 9.105, 7.901], [6.905, 5.936, 5.895], [1.547, 9.244, 5.733], [5.449, 5.414, 8.145], [9.769, 4.477, 8.362], [0.288, 3.91, 7.262], [2.596, 6.413, 5.856], [7.846, 1.645, 10.525], [10.462, 9.365, 5.454], [9.891, 0.454, 9.58], [6.982, 0.121, 6.868], [5.184, 4.664, 13.368], [4.605, 5.724, 10.823], [2.14, 1.703, 5.744], [9.316, 4.51, 11.519], [6.496, 8.702, 10.646], [4.805, 9.402, 8.669], [7.857, 9.764, 5.8], [9.125, 3.096, 8.915], [9.119, 9.734, 14.189], [8.753, 5.523, 7.672], [1.642, 5.239, 5.258], [2.479, 2.662, 11.291], [5.622, 3.816, 5.993], [9.032, 7.354, 5.837], [8.516, 5.862, 6.108], [8.739, 1.552, 9.173], [4.952, 2.414, 6.342], [2.685, 1.484, 14.026], [9.152, 8.893, 6.266], [4.192, 6.049, 5.836], [2.104, 0.169, 5.192], [2.278, 7.878, 5.151], [9.487, 4.816, 5.247], [2.689, 1.969, 9.87], [1.474, 8.892, 12.076], [5.515, 5.344, 6.509], [2.284, 7.912, 8.233], [5.216, 9.599, 10.208], [2.138, 6.531, 7.411], [2.01, 1.713, 7.38], [9.274, 9.431, 9.476], [0.878, 7.895, 11.041], [0.252, 4.966, 11.018], [7.754, 4.813, 11.72], [3.814, 0.082, 8.26], [1.738, 9.137, 7.336], [0.145, 5.258, 9.452], [2.167, 2.918, 14.633], [6.371, 7.342, 9.758], [2.249, 1.554, 12.437], [8.071, 1.868, 12.106], [0.465, 4.179, 5.672], [3.65, 2.209, 5.394], [7.782, 9.482, 10.074], [7.506, 9.404, 23.659], [2.258, 2.393, 23.676], [7.794, 7.736, 19.647], [2.258, 9.398, 23.664], [4.701, 5.89, 23.726], [2.344, 7.824, 19.574], [6.13, 2.394, 22.185], [9.945, 2.397, 23.722], [7.505, 2.401, 23.653], [0.885, 9.399, 22.193], [9.947, 5.9, 23.716], [1.435, 3.817, 17.844], [5.022, 6.091, 16.122], [8.826, 9.436, 19.528], [4.1, 4.494, 18.659], [5.192, 2.698, 18.454], [8.031, 4.351, 19.564], [2.257, 5.9, 23.675], [4.701, 2.388, 23.72], [0.887, 2.4, 22.202], [2.421, 3.935, 19.616], [1.495, 5.805, 19.82], [10.27, 4.148, 21.907], [4.936, 0.503, 16.119], [2.294, 7.646, 21.713], [3.561, 2.161, 19.54], [6.336, 9.408, 20.077], [4.251, 2.408, 16.691], [7.542, 7.648, 21.708], [0.448, 5.789, 17.726], [10.268, 7.65, 21.901], [3.465, 9.562, 19.346], [2.297, 4.151, 21.72], [8.8, 7.649, 23.29], [3.55, 0.641, 23.298], [7.535, 0.616, 19.517], [4.255, 9.231, 16.509], [7.544, 4.156, 21.704], [2.256, 0.592, 19.619], [4.7, 9.391, 23.723], [9.07, 6.156, 19.42], [9.947, 9.399, 23.716], [8.797, 0.648, 23.287], [7.54, 0.649, 21.701], [1.064, 9.396, 20.125], [6.472, 5.892, 20.053], [10.269, 0.652, 21.903], [5.014, 0.642, 21.901], [1.025, 7.726, 18.067], [6.663, 4.17, 18.052], [5.019, 4.145, 21.91], [3.549, 7.64, 23.298], [6.361, 2.355, 20.084], [5.499, 5.958, 18.046], [8.797, 4.148, 23.29], [9.222, 7.932, 15.369], [6.131, 9.394, 22.19], [1.044, 2.429, 20.062], [1.264, 3.748, 11.346], [9.428, 4.175, 17.903], [2.294, 0.653, 21.713], [5.017, 7.642, 21.908], [8.596, 1.028, 17.837], [7.507, 5.9, 23.669], [7.101, 4.036, 15.048], [0.888, 5.899, 22.198], [6.136, 5.895, 22.195], [3.552, 4.142, 23.303], [10.188, 2.289, 18.218], [6.613, 7.658, 18.05], [7.304, 7.761, 14.833], [3.894, 7.18, 18.446], [6.77, 0.3, 15.45], [5.971, 2.824, 13.808], [8.788, 0.51, 15.881], [8.965, 4.206, 15.778], [6.947, 1.058, 12.972], [9.477, 6.199, 16.419], [2.756, 3.837, 16.255], [3.434, 7.342, 16.42], [6.48, 8.556, 12.224], [9.412, 9.274, 16.737], [10.426, 9.439, 18.371], [1.96, 5.823, 16.185], [7.158, 9.58, 13.7], [7.498, 5.94, 12.794], [6.388, 5.934, 14.456], [8.89, 2.479, 19.791], [0.96, 0.661, 18.104], [9.8, 2.306, 15.938], [5.133, 9.081, 18.432], [10.312, 4.57, 14.365], [4.329, 1.342, 14.253], [1.237, 5.942, 14.062], [9.494, 1.834, 12.799], [0.481, 7.718, 14.464], [5.817, 0.692, 18.059], [0.7, 9.561, 13.639], [0.221, 2.67, 14.036]]}, "run_times": ["melt and quench of 2 cells with the learned potential PET-MAD, 64 runs (171 atoms): 2,186 to 6,576 s each on 4 vCPUs (AMD EPYC, Intel Xeon).", "r²SCAN relaxation, 127 runs (171 atoms): 106 to 808 s each on 16 vCPUs (AMD EPYC, Intel Xeon).", "HSE06 single point, 4 runs (171 atoms): 643 to 748 s each on 16 vCPUs (AMD EPYC)."]}